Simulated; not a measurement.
{"series": "Layers of Cu(Cp)* (Cp is cyclopentadienyl, C5H5), on the faces of conductors", "what_changes": "the face", "about": "These values are gathered from the members' own records, and the series may have further members that aren't given here. A pair of members is compared in the methods that have both. The methods disagree on it if two put it in opposite orders, each by more than any stated margin, and it's otherwise too close to tell if one is within that margin. Signs are counted likewise. A percentage is null where the mean size is within the margin. Agreement between methods doesn't show that they're right.", "quantities": [{"quantity": "the rise in the mean energy of a copy from a lone one to 1.5 a nm², with the layer's energy taken as linear between the calculated counts, in eV", "methods_and_checks": ["Plane-wave PAW DFT. rev-vdW-DF2 made the structures and vibrations, from starts that learned potentials proposed, and r²SCAN+rVV10, optB88-vdW and RPBE are single points on those structures. optB88-vdW is close kin to rev-vdW-DF2, so their agreement shows little. RPBE has no dispersion, so it binds large fragments too weakly, to the slab and to each other. A star marks what is adsorbed. Energies are electronic, with no zero-point energy unless they say so. PET-MAD ran with D3 dispersion. Each layer is the lowest that was found with every copy whole and touching the slab, and with no atom of the slab over about 1.8 Å from its site. It has to repeat with the cell, so an order that doesn't fit is missed. Copies may not come within bonding distance, of about 1.25 single bonds, except by metal, Si or B atoms, or as bare P. Nothing here tests a layer against breaking up, or against a compound of the film. Against the 7 densest layers seen in vacuum on Ru and Rh, the mean absolute error was 0.10 of a layer (17% of the mean size) in rev-vdW-DF2, 0.14 (23%) in r²SCAN+rVV10, 0.10 (17%) in optB88-vdW and 0.08 (14%) in RPBE. Ours end where one more molecule binds by under 30 kT, partly at assumed temperatures, and Cl's and Br's were 56% and 31% too dense in rev-vdW-DF2, though slow sticking may limit the measured ones. Against 2 measured falls of binding with coverage on Ru, the mean absolute error was 0.18 eV (41% of the mean size) in rev-vdW-DF2, 0.15 (34%) in r²SCAN+rVV10, 0.18 (40%) in optB88-vdW and 0.07 (16%) in RPBE. So rev-vdW-DF2 met our pass mark (20% in the layers, and 0.2 eV and 50% in the falls). No measured case was of a large ligand, or on Mo or a compound."], "members": [{"member": "Cu(111)", "rev-vdW-DF2": -0.09, "r²SCAN+rVV10": -0.13, "optB88-vdW": -0.1, "RPBE": 0.23}, {"member": "η₂-CuAl(001)", "rev-vdW-DF2": -0.06, "r²SCAN+rVV10": 0.05, "optB88-vdW": -0.11, "RPBE": 0.08}, {"member": "θ-CuAl₂(001)", "note": "Its own record lists doubts.", "rev-vdW-DF2": -0.05, "r²SCAN+rVV10": -0.04, "optB88-vdW": -0.07, "RPBE": 0.33}, {"member": "θ-CuAl₂(101)", "note": "Its own record lists doubts.", "rev-vdW-DF2": 0.13, "r²SCAN+rVV10": 0.16, "optB88-vdW": 0.12, "RPBE": 0.16}], "agreement": {"margin": 0.03, "all methods but RPBE": {"on_each_member's_sign": {"agree": 3, "disagree": 1}, "on_each_pair's_order": {"agree": 3, "disagree": 1, "too_close_to_tell": 2}}, "all methods": {"on_each_member's_sign": {"agree": 1, "disagree": 3}, "on_each_pair's_order": {"agree": 1, "disagree": 4, "too_close_to_tell": 1}}, "r²SCAN+rVV10 against rev-vdW-DF2": {"on_each_member's_sign": {"agree": 3, "disagree": 1}, "on_each_pair's_order": {"agree": 4, "disagree": 0, "too_close_to_tell": 2}, "mean_difference": 0.0275, "mean_absolute_difference_as_percent_of_the_mean_size": 57.6, "mean_absolute_difference_in_changes_between_members_as_percent_of_their_mean_size": 70.1}, "optB88-vdW against rev-vdW-DF2": {"on_each_member's_sign": {"agree": 4, "disagree": 0}, "on_each_pair's_order": {"agree": 3, "disagree": 0, "too_close_to_tell": 3}, "mean_difference": -0.0225, "mean_absolute_difference_as_percent_of_the_mean_size": 27.3, "mean_absolute_difference_in_changes_between_members_as_percent_of_their_mean_size": 19.4}, "RPBE against rev-vdW-DF2": {"on_each_member's_sign": {"agree": 1, "disagree": 3}, "on_each_pair's_order": {"agree": 2, "disagree": 2, "too_close_to_tell": 2}, "mean_difference": 0.217, "mean_absolute_difference_as_percent_of_the_mean_size": 263.6, "mean_absolute_difference_in_changes_between_members_as_percent_of_their_mean_size": 183.6}}}]}